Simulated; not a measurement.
{"formula": "SiC", "space_group": "R3m", "property": "spin–orbit splittings at the band edges", "method": {"name": "r²SCAN with spin–orbit coupling", "program": "our DFT code", "known_error": "In our tests on 11 semiconductors with no atom heavier than tellurium, r²SCAN's split-off energies were typically 5% under the measured ones (in Carrier and Wei, arXiv:cond-mat/0403409), while its gaps are usually too narrow, and its spin splittings have had only one test against measurement (Sakano et al., arXiv:1205.3005)."}, "notes": ["The bands, and so the gap, were made self-consistent with spin–orbit coupling, with no atom moved.", "Coordinates of k are in the reciprocal axes of the conventional cell.", "The remaining notes are on the crystal's structure and ground state.", "The gap in r²SCAN is typically 20 to 30% too narrow, by our tests."], "caution": "The crystal's structure or ground state is in some doubt; see the notes after the results.", "values": {"r²SCAN_gap_without_the_coupling_eV": 2.35, "r²SCAN_gap_with_the_coupling_eV": 2.35, "valence_top_at": "Γ", "conduction_bottom_at": "zone-boundary point k = (0, 0.5, 1)", "valence_spin_splitting_meV": 0, "valence_spin_splitting_coefficient_α_eV_Å": "under 0.05", "conduction_spin_splitting_meV": 0, "conduction_spin_splitting_coefficient_α_eV_Å": "under 0.05"}, "measured": ["Measured: band gap 3.0 eV (33R, 4.2 K, exciton energy gap, exciton binding energy not added).", "Measured: band gap 3.0 eV (33R)."], "structure": {"cell": {"a": 3.078, "c": 83.093}, "sites": [["Si", "3a", 0, 0, 0], ["Si", "3a", 0, 0, 0.0606], ["Si", "3a", 0, 0, 0.1213], ["Si", "3a", 0, 0, 0.2424], ["Si", "3a", 0, 0, 0.3031], ["Si", "3a", 0, 0, 0.4243], ["Si", "3a", 0, 0, 0.5152], ["Si", "3a", 0, 0, 0.6061], ["Si", "3a", 0, 0, 0.697], ["Si", "3a", 0, 0, 0.8182], ["Si", "3a", 0, 0, 0.8788], ["C", "3a", 0, 0, 0.0227], ["C", "3a", 0, 0, 0.0833], ["C", "3a", 0, 0, 0.144], ["C", "3a", 0, 0, 0.2652], ["C", "3a", 0, 0, 0.3258], ["C", "3a", 0, 0, 0.4471], ["C", "3a", 0, 0, 0.538], ["C", "3a", 0, 0, 0.6289], ["C", "3a", 0, 0, 0.7198], ["C", "3a", 0, 0, 0.8409], ["C", "3a", 0, 0, 0.9016]], "relaxed_in": "r²SCAN", "starting_structure": "a calculated one from the Materials Project"}, "ground_state": {"method": "r²SCAN", "program": "our DFT code", "energy_above_hull_meV_per_atom": 0, "magnetic_order": "none"}, "notes_on_the_results": {"notes": ["Without the coupling, the conduction edge at the zone-boundary point k = (0, 0.5, 1) has three levels within 168 meV. With it, the second pair of levels there lies 151 meV higher than the first, and the third 168 meV higher. The closest fit to one threefold level has a split-off energy of 2.4 meV. That doesn't count as a value, since unrelated levels can fit so small an energy by chance.", "Without the coupling, the valence edge isn't a threefold level that lies clear of the other bands, so it gets no split-off energy.", "Spins at the valence edge: the band's two branches lie within 1 meV of each other. Near Γ they have no splitting that is linear in k, or one with a coefficient under 0.05 eV Å.", "Spins at the conduction edge: the band's two branches lie within 1 meV of each other. Near the zone-boundary point k = (0, 0.5, 1) they have no splitting that is linear in k, or one with a coefficient under 0.05 eV Å. The fit gives about 0.007, which is too small to be resolved here.", "The remaining notes are on the crystal's structure and ground state.", "Another structure of this formula is level with the crystal within the error of its estimate. The estimate rests on a stored DFT result in VASP's r²SCAN, shifted by a fit to the scale of our DFT code's r²SCAN. Only the shift depends on a structure that a learned potential relaxed."]}, "run_times": {"this_property": ["Our DFT code, r²SCAN+SOC single point with band energies (22 atoms, 64 k-points, with a search for the band edges over many further k-points): 31 s on 16 vCPUs (AMD EPYC)."]}}